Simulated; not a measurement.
{"formula": "PbBAsO5", "space_group": "P3_1", "property": "spin–orbit splittings at the band edges", "method": {"name": "r²SCAN with spin–orbit coupling", "program": "dft", "known_error": "In our tests on 11 semiconductors with no atom heavier than tellurium, r²SCAN's split-off energies were typically 5% under the measured ones (in Carrier and Wei, arXiv:cond-mat/0403409), while its gaps are usually too narrow, and its spin splittings have had only one test against measurement (Sakano et al., arXiv:1205.3005)."}, "notes": ["The bands, and so the gap, were made self-consistent with spin–orbit coupling, with no atom moved.", "Coordinates of k are in the reciprocal axes of the conventional cell.", "The remaining notes are on the crystal's structure and ground state.", "The gap in r²SCAN is typically 20 to 30% too narrow, by our tests.", "With spin–orbit coupling a gap in r²SCAN is usually too narrow, so it needn't be nearer the real one than the gap without."], "structure": {"cell": {"a": 7.157, "c": 6.932}, "sites": [["Pb", "3a", 0.0029, 0.3994, 0], ["B", "3a", 0.1064, 0.0932, 0.3545], ["As", "3a", 0.0042, 0.4066, 0.4994], ["O", "3a", 0.0533, 0.0079, 0.548], ["O", "3a", 0.1321, 0.3174, 0.3435], ["O", "3a", 0.1634, 0.5879, 0.6609], ["O", "3a", 0.337, 0.1538, 0.3082], ["O", "3a", 0.5326, 0.3954, 0.6831]], "relaxed_in": "r²SCAN", "starting_structure": "a calculated one from the Materials Project"}, "values": {"r²SCAN_gap_without_the_coupling_eV": 4.29, "r²SCAN_gap_with_the_coupling_eV": 3.98, "valence_top_at": "near k = (0.33, 0.33, 0.06)", "conduction_bottom_at": "near k = (0.02, 0.48, 0.5)", "valence_spin_splitting_meV": 3, "conduction_spin_splitting_meV": 8, "conduction_spin_splitting_coefficient_α_eV_Å": 0.2}, "ground_state": {"method": "r²SCAN", "program": "dft", "energy_above_hull_meV_per_atom": 3, "magnetic_order": "none"}, "notes_on_the_results": {"notes": ["Without the coupling, neither edge is a threefold level that lies clear of the other bands, so no split-off energy is given.", "Spins at the valence edge: the band's two branches lie 3.5 meV apart. The edge is a valley away from the k-points at which time reversal makes them meet, so it has no linear coefficient.", "Spins at the conduction edge: the band's two branches lie 8.1 meV apart. The edge lies 0.021 Å⁻¹ from L, where time reversal makes them meet, and 2.1 meV lower than the band there. Near L they part by 2αk, with a linear coefficient α of 0.20 eV Å roughly along [1 3 1], 0.13 along [2 1 −2], and next to nothing at right angles to both. The spins mix Rashba's pattern with a radial one. Their component along any one axis makes up at most 72% of their squared length, with each direction of k weighted by its splitting squared. The points that are equivalent to it, or nearly, have other axes, and over them all the share is 40%. Rashba's pattern makes up 32% of the spins' squared length, with the same weights."]}, "run_times": {"this_property": ["r²SCAN+SOC single point with band energies (24 atoms, 4×4×4 k-mesh, with a search for the band edges over many further k-points): 82 s on 16 vCPUs (AMD EPYC)."]}}